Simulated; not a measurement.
{"formula": "Ba5Ta4O15", "space_group": "P-3m1", "property": "relaxed structure and formation energy", "method": {"name": "r²SCAN", "program": "dft", "known_error": "On oxides and halides in our tests, it missed measured formation enthalpies by 0.07 eV per atom and volumes by 1% on average. Its competing phases and elements may have used one too. Put on one zero, their energies agreed within 0.13 meV per atom in nine of ten, but about one magnetic run in fifty ended in another state."}, "notes": ["A learned potential took the relaxation's first steps, and DFT finished it. No distortion of lower symmetry was looked for, except any that an order of spins or orbitals brings, so the crystal may be unstable against one.", "The values with spin–orbit coupling rest on a further run, with no atom moved. All the others leave it out.", "The hull is built from a list of measured and predicted phases of these elements, in the same method. Most of those were relaxed by a learned potential and then loosely by DFT, which in a few left the potential's cell as it was.", "In our tests the cohesive energies of 22 transition metals missed by 0.4 eV per atom on average, and a compound carries its elements' errors in proportion.", "A label such as Ba1 counts that element's sites, in the structure's order.", "The formation energy is relative to bcc Ba, bcc Ta and O₂ molecules.", "Our list of phases has no other structure of this formula, so none was compared.", "In a wide-gap oxide of Ti, V, Nb, Ta, Mo or W, the gap in r²SCAN is typically 0 to 15% below the measured edge of absorption, by our tests.", "With spin–orbit coupling a gap in r²SCAN is usually too narrow, so it needn't be nearer the real one than the gap without."], "values": {"formation_energy_eV_per_atom": -3.315, "energy_above_hull_meV_per_atom": 0, "cohesive_energy_eV_per_atom": 6.84, "band_gap_eV": 3.62, "gap_is_direct": false, "least_direct_gap_eV": 3.65, "density_g_per_cm3": 7.94, "volume_Å3_per_atom": 14.38, "magnetic_order": "none", "formation_energy_with_spin_orbit_eV_per_atom": -3.312, "band_gap_with_spin_orbit_eV": 3.51, "least_direct_gap_with_spin_orbit_eV": 3.52, "dimensions_of_bonding": 3, "is_polar": false, "nearest_neighbours_Å": {"Ta–O": 1.85, "Ba–O": 2.68}, "neighbours": {"Ba1 and Ba2": "12 O at 2.68 to 3.01 Å [BaO₁₂ cuboctahedron]", "Ba3": "12 O (3 at 2.75, 6 at 2.95 and 3 at 3.30 Å) [BaO₁₂ anticuboctahedron]", "Ta1": "6 O (3 at 1.85 and 3 at 2.24 Å) [TaO₆ octahedron, uneven bonds, angles 82 to 100°]", "Ta2": "6 O (3 at 1.95 and 3 at 2.08 Å) [TaO₆ octahedron, angles 88 to 95°]", "O1": "2 Ta at 2.08 Å (180° apart) and 4 Ba (2 at 2.90 and 2 at 3.01 Å)", "O2": "1 Ta at 1.85 Å and 4 Ba (1 at 2.68, 1 at 2.75 and 2 at 2.95 Å)", "O3": "2 Ta at 1.95 and 2.24 Å (171° apart) and 4 Ba (1 at 2.83, 2 at 2.91 and 1 at 3.30 Å)"}, "shortest_distances_of_other_pairs_Å": {"Ba–Ta": 3.56, "Ba–Ba": 3.72}, "lowest_mixture_of_other_formulas": [{"formula": "Ba2Ta2O7", "space_group": "Cmcm", "share_of_atoms": 0.688, "formation_energy_eV_per_atom": -3.293, "structure_is_from": "the Materials Project"}, {"formula": "Ba4Ta2O9", "space_group": "P6_3/m", "share_of_atoms": 0.312, "formation_energy_eV_per_atom": -3.232, "structure_is_from": "the Materials Project"}], "energy_above_that_mixture_meV_per_atom": -41}, "measured": ["Measured at 298 K: a = 5.789 Å and c = 11.820 Å (Hojamberdiev et al., Dalton Transactions, 2016; COD 7039792). The relaxed volume is 0.6% larger. In the measured cell, the relaxed fractional coordinates put every atom within 0.03 Å of its measured place.", "The measured static permittivity is 30.2, corrected for porosity, by microwave resonance, on a polycrystal (Jawahar, thesis, 2002).", "Measured: band gap 3.98 eV (powder, UV-vis diffuse reflectance).", "Measured: optical gap 3.97 eV (hexagonal layered perovskite, powder, 298 K, UV-vis diffuse reflectance).", "Measured: volume 14.23 Å³/atom (diffraction)."], "structure": {"cell": {"a": 5.8, "c": 11.85}, "sites": [["Ba", "1a", 0, 0, 0], ["Ba", "2d", "1/3", "2/3", 0.2114], ["Ba", "2d", "1/3", "2/3", 0.5681], ["Ta", "2c", 0, 0, 0.3137], ["Ta", "2d", "1/3", "2/3", 0.8962], ["O", "3e", 0.5, 0, 0], ["O", "6i", 0.1633, 0.8367, 0.3859], ["O", "6i", 0.1689, 0.8311, 0.8093]], "relaxed_in": "r²SCAN", "before_relaxation": {"source": "a measured one from the Crystallography Open Database", "space_group": "P-3m1", "cell": {"a": 5.789, "c": 11.82}, "sites": [["Ba", "1a", 0, 0, 0], ["Ba", "2d", "1/3", "2/3", 0.2128], ["Ba", "2d", "1/3", "2/3", 0.5696], ["Ta", "2c", 0, 0, 0.3141], ["Ta", "2d", "1/3", "2/3", 0.8971], ["O", "3e", 0.5, 0, 0], ["O", "6i", 0.1641, 0.8359, 0.3841], ["O", "6i", 0.1679, 0.8321, 0.8078]]}}, "notes_on_the_results": {"notes": ["Through its 12 O, Ba1 shares faces with 6 Ba and 8 Ta, and corners with 12 Ba. Through its 12 O, Ba2 shares faces with 7 Ba and 7 Ta, and corners with 9 Ba. Through its 12 O, Ba3 shares faces with 7 Ba and 4 Ta, and corners with 9 Ba and 3 Ta. Through its 6 O, Ta1 shares faces with 7 Ba, and corners with 3 Ba and 3 Ta (Ta–O–Ta 171°). Through its 6 O, Ta2 shares faces with 8 Ba, and corners with 6 Ta (Ta–O–Ta 171 to 180°).", "The relaxed crystal is itself among the listed phases, one from the Materials Project, and the Materials Project or the COD lists a sample in its space group.", "No moments survive from a start with parallel spins.", "The band gap is indirect, from A to Γ. At their nearest, the two edges' k-points lie 0.27 Å⁻¹ apart. The least direct gap lies at A."]}, "run_times": {"relaxation_and_ground_state": ["r²SCAN single point, 2 runs (24 atoms, 36 k-points): 7 s and 10 s (spin-polarised) on 4 vCPUs (AMD EPYC).", "r²SCAN single point (24 atoms, 196 k-points): 5 s on 16 vCPUs (AMD EPYC).", "r²SCAN relaxation (24 atoms, 36 k-points, 5 steps): 6 s on 16 vCPUs (AMD EPYC).", "r²SCAN single point with band energies (24 atoms, 36 k-points, bands at 46 k-points): 5 s on 16 vCPUs (AMD EPYC).", "r²SCAN single point with band energies (24 atoms, 36 k-points, bands at 9 k-points): 8 s on 4 vCPUs (AMD EPYC).", "r²SCAN+SOC single point with band energies, 2 runs (24 atoms, 36 k-points): 11 s (bands at 10 k-points) and 40 s (with a search for the band edges over many further k-points) on 16 vCPUs.", "Together these used 20 vCPU-minutes."]}}